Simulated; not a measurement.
{"formula": "TiCrB4", "space_group": "Immm", "property": "optical response and colour of a metal", "method": {"name": "r²SCAN", "program": "dft", "known_error": "In our tests on 21 metals, its reflectance near 633 nm missed the measured one by 4 percentage points in the median, but by 19 to 28 in copper, TiN and AuAl₂, and in an earlier test by 38 in VN."}, "notes": ["The spectrum is that of independent particles, without local fields or spin–orbit coupling. The free electrons' damping isn't calculated, but taken as 0.1 eV. The transitions between bands are smeared by 0.1 eV, and their lifetimes, which would smooth peaks and dips, are left out.", "A reflectance is a flat surface's at normal incidence, and the colour is that of its mirror reflection in daylight. They and ε are means over polarisations. The film is free-standing and has that mean ε, and the sunlight is AM1.5G. The sphere is far smaller than the wavelength, and a value for a range is a mean over photon energy.", "These are the figures of the magnetic order that is given, and can change much with that order. The plasma energy and colour can be far off if the moments are false.", "The lowest plasmon is taken as the first energy at which ε₁ rises through zero with an ε₂ under 2, or under 5 if that zero is sharp. The strongest peak of energy loss can lie far higher. Over 8 eV ε₁ often grazes zero, so the plasmon can be many eV wide, and another zero could have counted. Its energy hasn't been tested against measurement.", "The remaining notes are on the crystal's structure and ground state.", "r²SCAN puts the magnetic metals Cr, Fe and Co too low in energy beside many of their compounds, so one that has been made can seem unstable, most of all where that element is among its competing phases.", "r²SCAN can give a metal moments that are too large, or that the real one lacks, and can choose the wrong order."], "caution": "The crystal's structure or ground state is in some doubt; see the notes after the results.", "structure": {"cell": {"a": 3.019, "b": 5.169, "c": 6.281}, "sites": [["Ti", "2a", 0, 0, 0], ["Cr", "2c", 0.5, 0.5, 0], ["B", "8l", 0, 0.333, 0.2497]], "relaxed_in": "r²SCAN", "starting_structure": "a calculated one from the Open Quantum Materials Database"}, "values": {"unscreened_plasma_energy_of_free_electrons_eV": 3.91, "least_unscreened_plasma_energy_over_polarisations_eV": 3.66, "polarisation_of_plasmon_and_onset": "along c", "lowest_plasmon_eV": 23.56, "interband_onset_eV": null, "reflectance_percent": {"450 nm": 48, "550 nm": 53, "633 nm": 56, "650 nm": 56}, "permittivity_at_633_nm": {"ε1": -1.1, "ε2": 22}, "interband_ε2": {"0.5 eV": 30, "0.75 eV": 34, "1 eV": 39, "1.25 eV": 37, "1.5 eV": 32, "2 eV": 21, "3 eV": 13, "5 eV": 9.5}, "plasmonic_quality_−ε1/ε2_at_633_nm": 0.05, "colour_CIELAB": {"L*": 78, "a*": 1, "b*": 5, "C*": 5}, "sunlight_absorbed_by_an_opaque_piece_percent": 43, "daylight_through_a_10_nm_film_percent": 24, "width_of_hyperbolic_range_eV": 0.0, "absorption_of_a_small_sphere_in_water_um2_per_um3": {"400 to 700 nm": 16, "700 to 1350 nm": 4.2}, "mean_interband_ε2_from_800_to_2500_nm": 35}, "ground_state": {"method": "r²SCAN", "program": "dft", "energy_above_hull_meV_per_atom": 23, "magnetic_order": "ferromagnetic"}, "notes_on_the_results": {"notes": ["The free electrons' plasma energy is 3.91 eV (3.7 along a, 4.0 along b and 4.1 along c). The plasmon is given for light polarised along c, where the crystal conducts best. That polarisation's ε₁ first rises through zero at 0.55 eV, but with an ε₂ of 40 that is too damped to count as a plasmon. The lowest zero that is sharp, or has little loss, is the plasmon at 23.56 eV.", "Up to 8 eV, the mean ε₂ of the transitions between bands has a local peak of 40 at 1.1 eV. For light polarised along c, the ε₂ of the transitions between bands is already over 1 at 0.3 eV, the lowest energy that is looked at, so no onset is given. A clear window, in which it stays under 1 just above the plasmon, is looked for only where the plasmon lies under 5 eV.", "At 633 nm, by axis, ε is 2.1 + 19i along a, −3.0 + 23i along b and −2.4 + 23i along c. Depending on the polarisation, it reflects 51% along a, 58% along b and 58% along c, a contrast of 8 points by the unrounded values.", "The absorption of a small sphere of it in water has no strong, clear peak between 0.5 and 5 eV, but rises to 46 μm² per μm³ by 5 eV. The sphere's plasmon needs ε₁ near −3.5 and a small ε₂.", "From 5.23 eV to 7.12 eV, ε₁ is negative for one polarisation and positive for another, and that is the widest of several such stretches. But to count as hyperbolic it has to be larger in size than ε₂ in both, and no such range is 0.05 eV wide. Within that stretch it comes nearest at 6.04 eV, where ε is 2.1 + 6.9i along a, 1.1 + 8.4i along b and −2.1 + 8.4i along c.", "The remaining notes are on the crystal's structure and ground state.", "Another structure of this formula, one from the Materials Project in space group P6/mmm, lies 9 meV per atom below the crystal."]}, "run_times": {"this_property": ["r²SCAN single point with independent-particle optics (6 atoms, 1,728 k-points, 432-point k-mesh for the optics, 51 bands, k·p interpolation between the k-points, spin-polarised): 45 s on 4 vCPUs (Intel Xeon)."]}}